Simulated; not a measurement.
{"formula": "Cs2RbMgCl5", "space_group": "Immm", "property": "spin–orbit splittings at the band edges", "method": {"name": "r²SCAN with spin–orbit coupling", "program": "dft", "known_error": "In our tests on 11 semiconductors with no atom heavier than tellurium, r²SCAN's split-off energies were typically 5% under the measured ones (in Carrier and Wei, arXiv:cond-mat/0403409), while its gaps are usually too narrow, and its spin splittings have had only one test against measurement (Sakano et al., arXiv:1205.3005)."}, "notes": ["The bands, and so the gap, were made self-consistent with spin–orbit coupling, with no atom moved.", "The crystal has an inversion, which with time reversal keeps every level twofold, so no band's spins are split.", "The remaining notes are on the crystal's structure and ground state.", "The gap of a halide in r²SCAN+rVV10 is typically 25 to 35% too narrow, by our tests."], "values": {"r²SCAN_gap_without_the_coupling_eV": 5.15, "r²SCAN_gap_with_the_coupling_eV": 5.14, "valence_top_at": "Γ", "conduction_bottom_at": "Γ", "valence_spin_splitting_meV": 0, "valence_spin_splitting_coefficient_α_eV_Å": 0, "conduction_spin_splitting_meV": 0, "conduction_spin_splitting_coefficient_α_eV_Å": 0}, "structure": {"cell": {"a": 4.927, "b": 7.357, "c": 16.014}, "sites": [["Cs", "4i", 0, 0, 0.2891], ["Rb", "2b", 0, 0.5, 0.5], ["Mg", "2d", 0.5, 0, 0.5], ["Cl", "2c", 0.5, 0.5, 0], ["Cl", "8l", 0, 0.255, 0.1109]], "relaxed_in": "r²SCAN+rVV10", "starting_structure": "a calculated one from the Alexandria database"}, "ground_state": {"method": "r²SCAN+rVV10", "program": "dft", "energy_above_hull_meV_per_atom": 40, "magnetic_order": "none"}, "notes_on_the_results": {"notes": ["Without the coupling, neither edge is a threefold level that lies clear of the other bands, so no split-off energy is given."]}, "run_times": {"this_property": ["r²SCAN single point, 2 runs (9 atoms): 4 s (45 k-points) and 15 s (135 k-points) on 4 vCPUs (Intel Xeon).", "r²SCAN single point with band energies, 2 runs (9 atoms, 45 k-points): 8 s (bands at 4 k-points) and 19 s (bands at 60 k-points) on 4 vCPUs (Intel Xeon).", "r²SCAN+SOC single point with band energies (9 atoms, 45 k-points, with a search for the band edges over many further k-points): 9 s on 16 vCPUs (Intel Xeon).", "Together these used 5.5 vCPU-minutes."]}}